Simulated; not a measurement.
{"formula": "CsBS3O11", "space_group": "P2_1/c", "property": "Bader charges", "method": {"name": "r²SCAN, with Bader's analysis of the density", "program": "our DFT code", "known_error": "In our tests on over 100 crystals, our DFT code's and VASP's mean charges of an element differed by 0.01 e in the median, and by about 0.3 e at most, in perchlorates, where our DFT code's match a calculation with all the electrons."}, "notes": ["Sites are numbered by element in the order of the structure's list, and are given only where an element's atoms differ by 0.05 e or more.", "A Bader charge is not an oxidation state: in a salt it's usually smaller, and in an alloy it also counts how the atoms share the space.", "Our own script averages the atoms' charges, and gives any maximum of the density on a bond between two like atoms of a non-metal or metalloid to those atoms.", "The remaining notes are on the crystal's structure and ground state.", "The gap in r²SCAN is typically 20 to 30% too narrow, by our tests."], "values": {"mean_charges_e": {"Cs": 0.95, "B": 2.46, "S": 3.99, "O": -1.4}, "charges_of_unlike_sites_e": {"S1": 3.99, "S2": 3.95, "S3": 4.04, "O1": -1.37, "O2": -1.37, "O3": -1.27, "O4": -1.47, "O5": -1.36, "O6": -1.35, "O7": -1.47, "O8": -1.47, "O9": -1.47, "O10": -1.4, "O11": -1.39}, "mean_basin_volumes_Å3": {"Cs": 37.3, "B": 1.1, "S": 3.8, "O": 16.8}}, "structure": {"cell": {"a": 10.475, "b": 11.622, "c": 8.333, "beta": 103.55}, "sites": [["Cs", "4e", 0.2426, 0.132, 0.0592], ["B", "4e", 0.324, 0.7224, 0.9372], ["S", "4e", 0.0751, 0.6539, 0.8037], ["S", "4e", 0.2415, 0.5228, 0.0572], ["S", "4e", 0.4541, 0.6624, 0.7053], ["O", "4e", 0.0424, 0.2177, 0.7064], ["O", "4e", 0.0791, 0.57, 0.6802], ["O", "4e", 0.1019, 0.5921, 0.9827], ["O", "4e", 0.1915, 0.736, 0.8269], ["O", "4e", 0.2411, 0.08, 0.4644], ["O", "4e", 0.2464, 0.5173, 0.2284], ["O", "4e", 0.3406, 0.608, 0.0183], ["O", "4e", 0.3357, 0.6848, 0.5571], ["O", "4e", 0.424, 0.7387, 0.8447], ["O", "4e", 0.4277, 0.2083, 0.8265], ["O", "4e", 0.4479, 0.5434, 0.7446]], "relaxed_in": "r²SCAN", "starting_structure": "a calculated one from the Materials Project"}, "ground_state": {"method": "r²SCAN", "program": "our DFT code", "energy_above_hull_meV_per_atom": 0, "magnetic_order": "none"}, "notes_on_the_results": {"notes": ["The basins leave out 5% of the cell, where the density is under 0.001 electrons per bohr³."]}, "run_times": {"this_property": ["Our DFT code, r²SCAN single point with Bader charges (64 atoms, 40 k-points): 48 s on 16 vCPUs (AMD EPYC)."]}}